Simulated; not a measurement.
{"material": "amorphous C₆₁H₂₄B₁₅ at 2.814 g/cm³", "nominal_atomic_percent": {"B": 15.0, "C": 61.0, "H": 24.0}, "how_its_cells_were_made": "Learned potentials (NEPs) cooled 6 melts of about 120 atoms (starting temperature 4000 K) at 8.8 to 560 K/ps, at the stated density. Of several coolings of each, the amorphous one of lowest energy was annealed by the learned potential PET-MAD. The amorphous ones were 6 from NEP89. VASP, in r²SCAN+rVV10 without spin, then relaxed each glass's atoms at 0 K. Springs hindered gas molecules from forming while it was hot. The density is an input. So fast a quench leaves far more dangling bonds than a real film has, and the composition may really crystallise or unmix.", "cell": "Number 5 of 6. One cell's values scatter about the glass's.", "atoms_in_the_cell": {"B": 18, "C": 75, "H": 30}, "structure": {"method": "A learned potential's quench, last relaxed in r²SCAN+rVV10 by our DFT code.", "cubic_cell_side_angstrom": 8.725, "positions_angstrom": {"B": [[8.48, 0.78, 7.58], [7.42, 7.35, 0.23], [4.72, 0.15, 1.54], [2.62, 6.85, 5.55], [5.85, 5.44, 0.13], [8.12, 6.31, 2.01], [0.77, 8.01, 7.39], [8.22, 0.42, 4.74], [3.24, 5.93, 2.45], [6.58, 0.12, 1.35], [2.01, 0.89, 1.42], [1.38, 8.37, 2.33], [8.0, 5.82, 7.82], [5.71, 0.18, 7.27], [3.99, 1.34, 0.46], [6.05, 3.18, 0.86], [4.5, 1.69, 2.31], [5.54, 6.46, 1.89]], "C": [[4.46, 4.8, 5.73], [5.63, 0.98, 4.96], [7.84, 7.73, 4.54], [2.29, 1.76, 5.79], [6.13, 5.3, 2.79], [8.41, 2.02, 0.96], [5.53, 0.62, 0.08], [6.84, 7.25, 1.63], [0.57, 6.4, 7.3], [4.71, 0.93, 6.19], [0.29, 2.18, 8.3], [6.94, 4.42, 0.76], [5.84, 7.35, 7.09], [0.33, 2.61, 2.18], [4.04, 6.96, 4.85], [1.58, 4.77, 3.39], [6.52, 3.78, 5.24], [8.18, 3.77, 2.92], [1.81, 2.45, 8.4], [7.05, 5.2, 5.18], [3.03, 2.98, 6.2], [3.24, 0.56, 5.63], [3.05, 4.25, 5.39], [3.99, 4.93, 3.39], [2.82, 4.09, 3.91], [0.39, 3.14, 5.11], [4.85, 2.2, 4.5], [1.45, 2.11, 4.61], [8.39, 3.35, 7.59], [5.61, 8.56, 3.94], [5.8, 3.27, 3.96], [2.37, 3.14, 0.93], [4.31, 7.5, 2.31], [8.07, 0.62, 1.17], [1.76, 5.99, 8.2], [6.16, 5.93, 4.19], [1.8, 8.55, 3.83], [0.74, 5.26, 6.16], [4.92, 3.16, 1.85], [2.48, 2.61, 3.51], [2.26, 5.37, 6.04], [2.65, 7.17, 8.53], [1.84, 2.4, 2.1], [4.5, 2.51, 6.04], [3.85, 3.03, 0.74], [7.12, 0.84, 6.81], [2.08, 3.47, 7.29], [8.54, 5.42, 4.93], [0.67, 3.76, 6.53], [5.41, 3.71, 6.22], [4.68, 5.67, 4.55], [2.54, 1.01, 8.61], [0.15, 6.81, 4.6], [0.83, 0.82, 4.32], [0.8, 6.88, 2.2], [1.81, 6.21, 3.15], [2.35, 8.43, 7.76], [3.67, 1.7, 3.6], [7.2, 2.81, 3.56], [5.15, 4.15, 2.94], [8.14, 4.48, 8.57], [6.64, 6.47, 7.99], [7.62, 2.69, 5.01], [6.54, 7.39, 4.26], [7.07, 1.32, 5.47], [5.69, 2.04, 8.64], [4.23, 7.97, 3.78], [2.71, 8.18, 6.41], [0.33, 4.31, 4.05], [1.55, 7.14, 4.35], [3.24, 0.32, 4.12], [5.79, 0.57, 2.62], [7.45, 4.89, 2.15], [2.5, 4.94, 7.49], [8.51, 8.4, 0.05]], "H": [[4.64, 7.38, 5.62], [7.29, 7.58, 2.59], [6.19, 1.55, 2.71], [5.7, 3.97, 7.22], [0.74, 8.07, 0.46], [3.52, 4.99, 7.82], [4.95, 6.0, 0.87], [7.45, 3.07, 7.16], [0.29, 4.46, 0.49], [6.86, 5.6, 6.17], [5.62, 2.29, 7.6], [0.16, 1.84, 2.92], [4.4, 5.47, 6.56], [4.82, 6.99, 7.21], [1.0, 6.51, 1.19], [3.12, 5.55, 1.34], [1.6, 1.51, 6.57], [8.52, 0.25, 2.11], [3.7, 6.93, 8.48], [1.42, 5.56, 0.4], [1.49, 4.42, 2.38], [7.34, 1.87, 3.08], [4.06, 3.58, 8.57], [4.93, 4.97, 8.29], [2.44, 7.46, 0.81], [3.3, 7.32, 1.92], [6.14, 7.15, 6.07], [7.45, 2.51, 0.9], [0.4, 0.21, 6.56], [2.13, 4.19, 0.92]]}}, "density": {"method": "It's an input.", "g_per_cm3": 2.81}, "pressure": {"method": "The static pressure at that density, in r²SCAN+rVV10 by our DFT code.", "known_error": "It was within 1.5 GPa of VASP's in 19 films. It depends on the quench, and isn't a prediction of a deposited film's stress.", "caution": "Some of these results are doubtful; see the notes after them.", "gpa": 24.5, "notes_on_the_results": {"caution": ["At this density the quenched network is strongly compressed, so the values below aren't those of a film that is free of stress."]}}, "thermal_conductivity": {"method": "Calculated by the harmonic theory of Allen and Feldman, in r²SCAN+rVV10 without spin, by our plane-wave PAW DFT code. That relaxed the cell's atoms again at its volume, to 0.003 eV/Å, and found its force constants by perturbation theory, at 500 eV and the k-point (¼, ¼, ¼). They were interpolated to 4×4×4 wavevectors, with the long-ranged forces of the Born charges. A mode's diffusivity sums its couplings to the others by the heat flux, and we gave that sum's delta function a Gaussian's standard deviation of 2.7 meV, which is four spacings of the lower half of the modes. The modes have Bose–Einstein statistics, and the structure is frozen at every temperature. Anharmonicity, the long free paths of sound waves, any electrons' heat and a film's interfaces are left out.", "known_error": "It failed its check, and can read far too low. For 17 films of silicon nitride, silicon and carbon at room temperature, it gave a median 0.7 of the measured value, and 0.4 to 1.0 for eight in ten. It told them apart no better than one constant does. Hydrogenated silicon came out at a third of the measured value, and a bulk diamond-like carbon at under a tenth. Three carbon films read 0.8 to 1.5 at room temperature, and 0.4 to 0.9 at 100 K.", "cautions": ["Some of these results are doubtful; see the notes after them."], "at_300_k_w_per_m_k": 1.94, "along_x_y_and_z_at_300_k_w_per_m_k": [2.01, 2.35, 1.46], "by_temperature_w_per_m_k": {"100 K": 0.444, "150 K": 0.843, "200 K": 1.25, "250 K": 1.62, "300 K": 1.94, "400 K": 2.44, "500 K": 2.77, "600 K": 2.99}, "notes_on_the_results": {"cautions": ["In this cell, halving or doubling the Gaussian changes the value at 300 K by 16%.", "In this cell, halving or doubling the Gaussian changes the value at 100 K by 49%."]}}, "dielectric_response": {"method": "Perturbation theory in r²SCAN+rVV10 by our DFT code, on a shifted 2×2×2 mesh, with the ions' part from the harmonic modes at Γ. One soft mode can dominate that part in a cell.", "known_error": "These weren't checked against measurements, and defect levels in a quenched cell's gap can inflate them. In 16 cells the electronic constant was a median 7% above that of a method in VASP, and the static one 11%.", "electronic_dielectric_constant": 8.92, "static_dielectric_constant": 10.0, "mean_born_charges_e": {"B": 0.9, "C": -0.22, "H": 0.0}}, "run_times": ["r²SCAN+rVV10 relaxation, perturbation theory with a field and Allen–Feldman sums in our DFT code (123 atoms): 458 s on 16 vCPUs (AMD EPYC)."]}